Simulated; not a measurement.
{"material": "amorphous Si₅₆Sr₂₃Al₁₅B₆ oxide", "family": "silicate glasses and oxynitrides", "design": {"base": "Si", "second": "B", "second_percent": 6, "third": "Sr", "third_percent": 23, "fourth": "Al", "fourth_percent": 15, "nitrogen": 0}, "nominal_atomic_percent": {"Al": 5.63, "B": 2.25, "O": 62.48, "Si": 21.01, "Sr": 8.63}, "method": "One cell of this glass, which learned potentials quenched from the melt and DFT then relaxed. One cell's values scatter about the glass's. Springs kept the hot anions from pairing. So fast a quench leaves more disorder than a real glass has, and the composition may really crystallise or unmix. VASP then calculated the cells in r²SCAN+rVV10 at one k-point, without spin. A cell counts as relaxed if no force is over 0.15 eV/Å. A learned potential proposes how the ions follow a strain or a field, and directions in which it slides are pinned. That can leave one cell's modulus a fifth too high. The moduli are Voigt's averages, an upper bound. Neighbours are counted within 1.32 times the cation's usual distance to its three nearest anions, and their means are over the cations. The mean bond length averages each kind of bond's median. The formation energy is from the elements' crystals and molecules, whose runs had their own cutoff and k-meshes, with no correction. The electrons' responses are plain r²SCAN's. The spectrum is of independent electrons on a finer mesh, with the empty bands raised by HSE06's shift. Tauc's line is fitted where α is 30,000 to 200,000 per cm, and no gap is given where it ends well below the cells' lowest transitions. The index is at 633 nm, from ε∞ in a finite field, with that spectrum's dispersion.", "check_against_measurements": {"summary": "Against measurements on dense films and bulk glasses of oxides and oxynitrides, this method's mean error, and its root-mean-square error in a change, were: density 1% low and 5% (45 cases); Young's modulus 18% low and 21% (29 cases); index 1% high and 3% (34 cases); dielectric constant κ 3% low and 37% (76 cases); Tauc gap 13% low and 23% (31 cases, and 1 with no value). Over amorphous materials of all sorts, they were 1% high and 2% for 50 bond lengths, and 1% high and 13% for 53 coordination numbers. No formation energy or thermal conductivity was compared.", "properties": {"density": {"bar": "met", "least_change_taken_as_resolved": "12%"}, "Young's modulus": {"bar": "missed, with an error in a change of 21% (23% among films), against a bar of 11% and 64% for predicting no change", "least_change_taken_as_resolved": "26%"}, "refractive index": {"bar": "missed, with an error in a change of 4.1% among films, against a bar of 3.5% and 19% for predicting no change", "least_change_taken_as_resolved": "7%"}, "dielectric constant κ": {"bar": "missed, with an error in a change of 37% (45% among films), against a bar of 15% and 90% for predicting no change", "least_change_taken_as_resolved": "57%"}, "Tauc gap": {"bar": "missed, with an error in a change of 23%, against a bar of 9% and 39% for predicting no change", "least_change_taken_as_resolved": "26%"}, "mean bond length": {"bar": "missed, with an error in a change of 2.7% among films, against a bar of 2% and 22% for predicting no change", "least_change_taken_as_resolved": "4%"}, "mean coordination number": {"bar": "missed, with an error in a change of 13% (15% among films), against a bar of 10% and 69% for predicting no change", "least_change_taken_as_resolved": "17%"}}}, "atoms_in_the_cell": {"Al": 5, "B": 3, "O": 62, "Si": 21, "Sr": 8}, "density_g_per_cm3": 2.746, "youngs_modulus_gpa": 53.715, "mean_coordination": 4.622, "mean_bond_length_angstrom": 1.949, "formation_energy_ev_per_atom": -3.026, "static_dielectric_constant": 6.363, "refractive_index": 1.53, "tauc_gap_ev": 6.52, "bulk_modulus_gpa": 38.835, "shear_modulus_gpa": 21.157, "electronic_dielectric_constant": 2.312, "hse06_gap_between_levels_at_gamma_ev": 5.36, "failures": [], "structure_from_the_learned_potential": {"cubic_cell_side_angstrom": 11.437, "positions_angstrom": {"Al": [[7.983, 8.148, 9.508], [10.136, 1.148, 4.918], [7.188, 10.335, 1.243], [6.464, 5.265, 4.577], [4.623, 11.376, 0.219]], "B": [[2.937, 6.697, 10.301], [9.316, 11.047, 6.344], [4.823, 4.108, 5.651]], "O": [[2.419, 5.982, 6.456], [7.171, 9.667, 9.228], [5.617, 4.91, 6.417], [2.197, 5.491, 10.646], [10.697, 4.605, 9.407], [1.372, 11.24, 2.665], [10.563, 2.9, 5.139], [3.184, 3.591, 0.863], [1.148, 4.571, 4.7], [5.695, 0.479, 8.875], [0.472, 6.837, 8.101], [9.725, 7.793, 5.735], [3.106, 6.753, 8.867], [3.31, 0.963, 7.511], [10.616, 4.331, 2.925], [8.283, 7.519, 7.892], [6.018, 3.952, 0.72], [8.144, 5.785, 5.097], [4.262, 6.873, 10.955], [5.156, 9.315, 4.069], [4.909, 1.636, 0.727], [6.967, 5.214, 2.805], [8.214, 0.671, 9.671], [7.484, 2.591, 2.543], [5.272, 0.821, 5.629], [3.519, 3.707, 5.902], [7.411, 0.125, 2.43], [3.986, 9.719, 11.247], [8.973, 1.388, 0.64], [8.623, 4.328, 1.022], [6.289, 8.937, 1.733], [0.371, 0.474, 5.025], [6.385, 11.066, 11.254], [7.404, 8.388, 5.492], [9.577, 8.513, 10.231], [0.999, 2.362, 3.287], [9.276, 10.893, 4.999], [3.77, 8.264, 1.893], [5.41, 3.797, 4.434], [3.294, 10.411, 5.866], [4.953, 8.421, 6.548], [1.436, 3.058, 10.179], [11.108, 3.747, 0.464], [8.783, 9.75, 0.938], [2.293, 8.453, 7.096], [9.735, 1.198, 3.156], [10.522, 2.013, 9.923], [1.135, 3.742, 7.141], [7.137, 6.921, 10.31], [2.855, 1.146, 4.657], [3.953, 10.033, 8.386], [3.471, 0.494, 10.236], [4.557, 10.87, 2.01], [8.895, 7.822, 3.228], [9.776, 0.827, 6.754], [10.429, 11.054, 10.719], [11.314, 9.162, 0.749], [2.211, 7.854, 10.968], [4.206, 3.648, 10.18], [5.639, 6.81, 4.437], [10.278, 6.252, 1.064], [8.996, 10.007, 7.198]], "Si": [[8.625, 8.524, 6.723], [4.68, 3.147, 0.294], [10.024, 9.571, 11.358], [6.892, 11.155, 9.662], [10.194, 4.718, 1.405], [2.082, 4.445, 6.065], [3.632, 9.306, 6.977], [0.106, 3.527, 3.99], [1.425, 0.878, 3.847], [8.596, 7.244, 4.638], [4.084, 0.177, 8.771], [3.663, 8.224, 0.251], [1.982, 6.97, 7.662], [2.652, 3.963, 10.78], [4.884, 9.335, 2.466], [5.706, 8.213, 5.124], [11.247, 3.449, 10.318], [8.475, 1.32, 2.203], [9.492, 0.961, 10.606], [3.768, 0.536, 5.902], [7.247, 4.02, 1.806]], "Sr": [[1.576, 10.782, 0.357], [11.418, 6.824, 10.511], [7.851, 7.0, 1.168], [0.636, 1.516, 7.437], [5.533, 5.893, 8.835], [5.289, 1.508, 3.398], [10.473, 5.206, 7.075], [10.488, 9.783, 3.157]]}}, "structure_relaxed_by_dft": {"cubic_cell_side_angstrom": 11.401, "positions_angstrom": {"Al": [[7.946, 8.106, 9.473], [10.105, 1.159, 4.923], [7.165, 10.294, 1.252], [6.46, 5.24, 4.572], [4.612, 11.338, 0.218]], "B": [[2.924, 6.671, 10.255], [9.286, 11.027, 6.352], [4.821, 4.074, 5.632]], "O": [[2.437, 5.972, 6.412], [7.119, 9.615, 9.194], [5.623, 4.882, 6.394], [2.176, 5.467, 10.595], [10.63, 4.595, 9.367], [1.354, 11.186, 2.679], [10.516, 2.915, 5.126], [3.151, 3.568, 0.851], [1.15, 4.569, 4.67], [5.667, 0.49, 8.858], [0.468, 6.798, 8.056], [9.709, 7.792, 5.708], [3.105, 6.728, 8.822], [3.294, 0.988, 7.491], [10.566, 4.33, 2.91], [8.272, 7.476, 7.864], [5.984, 3.958, 0.731], [8.139, 5.768, 5.09], [4.252, 6.833, 10.926], [5.132, 9.295, 4.064], [4.905, 1.63, 0.719], [6.972, 5.204, 2.806], [8.184, 0.657, 9.626], [7.468, 2.583, 2.538], [5.276, 0.838, 5.636], [3.515, 3.683, 5.886], [7.388, 0.114, 2.442], [4.003, 9.68, 11.197], [8.951, 1.368, 0.641], [8.597, 4.303, 0.991], [6.256, 8.9, 1.733], [0.382, 0.497, 5.041], [6.373, 11.028, 11.228], [7.382, 8.369, 5.482], [9.543, 8.482, 10.183], [0.984, 2.358, 3.269], [9.252, 10.862, 5.001], [3.727, 8.241, 1.89], [5.408, 3.768, 4.407], [3.283, 10.401, 5.843], [4.929, 8.403, 6.537], [1.42, 3.036, 10.11], [11.092, 3.741, 0.455], [8.75, 9.716, 0.925], [2.265, 8.444, 7.065], [9.719, 1.199, 3.159], [10.472, 2.01, 9.881], [1.131, 3.739, 7.115], [7.112, 6.87, 10.276], [2.865, 1.164, 4.629], [3.915, 10.02, 8.366], [3.44, 0.499, 10.222], [4.524, 10.84, 2.003], [8.864, 7.817, 3.208], [9.746, 0.848, 6.755], [10.406, 11.01, 10.668], [11.282, 9.122, 0.757], [2.202, 7.839, 10.912], [4.19, 3.631, 10.134], [5.638, 6.789, 4.432], [10.236, 6.247, 1.051], [8.97, 9.981, 7.207]], "Si": [[8.607, 8.504, 6.711], [4.659, 3.138, 0.293], [9.996, 9.532, 11.319], [6.86, 11.108, 9.632], [10.161, 4.71, 1.388], [2.082, 4.435, 6.034], [3.61, 9.293, 6.954], [0.096, 3.529, 3.97], [1.425, 0.883, 3.845], [8.574, 7.232, 4.618], [4.056, 0.198, 8.753], [3.654, 8.19, 0.241], [1.98, 6.948, 7.619], [2.63, 3.938, 10.728], [4.85, 9.305, 2.462], [5.689, 8.195, 5.117], [11.202, 3.44, 10.27], [8.458, 1.308, 2.206], [9.459, 0.946, 10.566], [3.764, 0.562, 5.888], [7.229, 4.01, 1.799]], "Sr": [[1.581, 10.726, 0.378], [11.377, 6.806, 10.463], [7.82, 6.977, 1.163], [0.641, 1.513, 7.451], [5.52, 5.813, 8.833], [5.297, 1.478, 3.39], [10.414, 5.175, 7.032], [10.509, 9.732, 3.178]]}}, "run_times": ["melt and quench on the learned potential PET-MAD-S 1.6 (with VASP's single points, to correct its pressure), 6 runs (99 to 101 atoms): 3,829 to 7,726 s each on 4 vCPUs (AMD EPYC, Intel Xeon).", "r²SCAN+rVV10 relaxation in VASP, 6 runs (99 to 101 atoms): 404 to 1,792 s each on 16 vCPUs (AMD EPYC, Intel Xeon).", "r²SCAN response to a field in VASP, 4 runs (99 to 101 atoms): 1,536 to 2,128 s each on 16 vCPUs (AMD EPYC, Intel Xeon).", "r²SCAN+rVV10 force constants in VASP, 4 runs (99 to 101 atoms): 672 to 988 s each on 16 vCPUs (AMD EPYC, Intel Xeon).", "r²SCAN+rVV10 elastic constants in VASP, 6 runs (99 to 101 atoms): 891 to 1,692 s each on 16 vCPUs (AMD EPYC).", "HSE06 levels in VASP, 4 runs (99 to 101 atoms): 150 to 248 s each on 16 vCPUs (AMD EPYC, Intel Xeon).", "r²SCAN optical spectrum in VASP, 4 runs (99 to 101 atoms): 408 to 1,008 s each on 16 vCPUs (AMD EPYC, Intel Xeon).", "r²SCAN response to a field in VASP (again, by damped steps, as the Born charges had missed their sum rule) (99 atoms): 2,276 s on 16 vCPUs (AMD EPYC)."]}